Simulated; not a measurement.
{"formula": "Cs2LiMn(CN)6", "space_group": "Fm-3m", "property": "magnetic ordering temperature, exchange couplings and magnons", "method": {"name": "r²SCAN fit to collinear orders' energies, with a classical Monte Carlo", "program": "The DFT code and UppASD 6.0.2", "known_error": "On insulators in our tests, it came within a quarter of the measured ordering temperature for 8 of 17, and was mostly too high."}, "notes": ["These values belong to the calculated collinear order, which may well not be the real one, and another order would have others.", "The couplings are from the energies of collinear orders, with the relaxed crystal held. 4 runs were made, in cells of up to 32 atoms. The k-meshes have 32 to 36 points. The order's distortion, which is averaged out of the structure, is left out of these runs too. It lowers the calculated order, so the model can understate that order's stability and its ordering temperature.", "The Curie–Weiss temperature is much rougher than an ordering temperature, and can have the wrong sign where couplings compete.", "With the same couplings, quantum spins S would have mean-field and Curie–Weiss temperatures (S + 1)/S times as large as these classical ones.", "For Cr, Mn, Fe and Ni, r²SCAN's couplings are about 1.2 to 2.2 times too strong (judging by Alaei et al., arXiv:2504.15764). Classical spins order too low, which partly hides that in the temperature.", "The remaining notes are on the crystal's structure and ground state.", "r²SCAN can choose the wrong magnetic order, or give one to a crystal that really has none."], "caution": "Some of these results are doubtful; see the notes after them.", "structure": {"cell": {"a": 10.624}, "sites": [["Cs", "8c", 0.25, 0.25, 0.25], ["Li", "4a", 0, 0, 0], ["Mn", "4b", 0.5, 0.5, 0.5], ["C", "24e", 0.3154, 0, 0], ["N", "24e", 0.2058, 0, 0]], "relaxed_in": "r²SCAN", "starting_structure": "a measured one from the Crystallography Open Database"}, "values": {"neel_temperature_K": null}, "ground_state": {"method": "r²SCAN", "program": "dft", "energy_above_hull_meV_per_atom": 164, "magnetic_order": "antiferromagnetic"}, "notes_on_the_results": {"notes": ["Those differ slightly, which adds to the error of any difference between the runs, and can by itself fail a check.", "The fit is too poor for any of the figures below to be given as a value. Such a misfit comes from couplings of more than two spins, from orbitals that are filled differently in different orders, or from longer couplings than could be fitted.", "They are fitted to E = −Σ J e·e over pairs of unit vectors, so a positive J favours parallel spins. There is 1 coupling, out to 7.5 Å, which takes in those of longer bonds. The fit misses the energies by 97 meV per spin, where those energies span 170 meV per spin. The spins are Mn 2.0 μB, by the orders' net moments.", "The chief couplings in meV, each with the first atom's number of such neighbours and how their spins lie: Mn–Mn +10.0 (12 at 7.51 Å, 67% opposed).", "All of one atom's couplings add up to: Mn −40.1 meV. In such a sum each counts as positive where it favours this order. In the model, parallel spins lie 80 meV per spin below this order, with the structure held.", "Cooled in UppASD, the model ends in another collinear order, 80 meV per spin below this order. In that state the Mn–Mn pairs at 7.51 Å that are opposed in this order have a mean cosine of +1.00. The gain is under twice what the fit misses its own energies by, so it doesn't show which state is really lower.", "In a classical Monte Carlo (UppASD) the cooled state orders at 369 K, against 465 K in mean field. That state isn't the collinear order that was calculated. The Curie–Weiss temperature is +465 K for these classical spins.", "The remaining notes are on the crystal's structure and ground state.", "In its magnetic order, a distortion strains the crystal by up to 0.2% and shifts atoms by up to 0.02 Å, which is averaged out in the structure that is given.", "Without a U, the gap in r²SCAN of a compound with moments on an open d shell can be several times too narrow."]}, "run_times": {"this_property": ["r²SCAN single point, 3 runs (32 atoms, spin-polarised): from 9 s to 13 s (both of those: 36 k-points) on 16 vCPUs (AMD EPYC), summing to 33 s.", "r²SCAN single point (32 atoms, 32 k-points, spin-polarised): 16 s on 16 vCPUs (AMD EPYC).", "UppASD, classical Heisenberg Monte Carlo temperature scan with the model's ground state (2 spins and 12 couplings per cell, supercells of some thousands of spins): 26 s on 16 vCPUs (AMD EPYC).", "Together these used 20 vCPU-minutes."]}}